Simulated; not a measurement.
{"formula": "UNiRuPt", "space_group": "Pmmm", "property": "electric field gradients and quadrupole couplings", "method": {"name": "r²SCAN", "program": "our DFT code", "known_error": "These runs use our DFT code's usual PAW data, as the ground state did."}, "notes": ["The gradients are for atoms at rest. Vzz is the tensor's principal value of largest size. A coupling is the size of eQVzz/h, for the isotope's tabulated quadrupole moment Q (Stone, IAEA, INDC(NDS)-0833, 2021).", "Spin–orbit coupling is left out, which can move the gradients at and beside U and Pt. In our tests it moved some heavy elements' by next to nothing, and Bi's in Bi₂Se₃ by over half.", "We haven't compared a gradient at Pt with measurement, so the known error doesn't cover it.", "The gradients are those of the magnetic state, whose order, uneven filling of the orbitals or slight distortion can give a site a gradient or an asymmetry that the structure's symmetry forbids. Where it makes a site's atoms differ, the largest is given. An NQR line leaves out the hyperfine field of that order, which would split it.", "The remaining notes are on the crystal's structure and ground state.", "A partly filled 5f shell has several states in r²SCAN, and a calculation can end in one that is up to 0.1 eV per atom above the lowest, with another gap and another ranking of the magnetic orders. In our tests, r²SCAN's volumes for metals with moments on uranium ran from 4% too small to 7% too large.", "DFT can miss strong correlation in the 5f bands of uranium, so the real states at the Fermi level may be quite different."], "caution": "Some of these results are doubtful; see the notes after them.", "structure": {"cell": {"a": 3.818, "b": 3.88, "c": 4.197}, "sites": [["U", "1a", 0, 0, 0], ["Ni", "1d", 0.5, 0, 0.5], ["Ru", "1f", 0.5, 0.5, 0], ["Pt", "1g", 0, 0.5, 0.5]], "relaxed_in": "r²SCAN", "starting_structure": "a calculated one from the Alexandria database"}, "values": {"sites": {"U": {"Vzz_1e21_V_per_m2": null}, "Ni": {"Vzz_1e21_V_per_m2": -3.96, "asymmetry": 0.72, "isotope": "61Ni", "quadrupole_coupling_size_MHz": 15.5, "highest_NQR_line_MHz": 8.4}, "Ru": {"Vzz_1e21_V_per_m2": -10.4, "asymmetry": 0.34, "isotope": "101Ru", "quadrupole_coupling_size_MHz": 116, "highest_NQR_line_MHz": 34.0}, "Pt": {"Vzz_1e21_V_per_m2": -17.2, "asymmetry": 0.23, "Vzz_axis": "along a"}}}, "ground_state": {"method": "r²SCAN", "program": "our DFT code", "energy_above_hull_meV_per_atom": 31, "magnetic_order": "ferromagnetic", "kind_of_order_is_decided_in_this_method": false}, "notes_on_the_results": {"notes": ["In 10²¹ V/m², Vzz comes out as −26.3 (asymmetry 0.45) at U. That isn't given as a value, since the f shell may be partly filled, and this calculation can't be relied on for which of its orbitals are filled.", "By Löwdin's projections in our DFT code, Pt's d orbitals hold 8.80 electrons, and dxy + dx²−y² − (dxz + dyz)/2 − dz² is −0.10, with z along the axis of Vzz. These counts move charge from anions to cations, so they compare only between sites with like neighbours, and to about 0.03 electron. A positive imbalance makes Vzz more positive, but uneven p orbitals, which aren't counted, often outweigh it.", "The gradient at Pt is what is left of large parts that cancel.", "The gradient at Ni is less sure than the known error says. In our repeats of gradients over 0.3 × 10²¹ V/m² that passed our other checks, our DFT code's and VASP's sizes differed by over a quarter at 17 of 48 sites of Ni, against 4% of the sites of most other elements.", "At Ni and Ru, a coarser mesh of k-points may change the gradient by up to a quarter, or by 0.04 × 10²¹ V/m² where it is small.", "The remaining notes are on the crystal's structure and ground state.", "The ground state's moments on uranium are the spins alone, without the orbital moments that spin–orbit coupling brings. The real moments on uranium, and their order, may be quite different, and in many such metals they vanish.", "The magnetic order is undecided, since the lowest states are too close to rank with confidence. DFT often gives a metal weak moments that the real one lacks, so this one's may not be real.", "Spin–orbit coupling takes the ground state's density of states at the Fermi level from 0.85 to 0.40 per eV per atom. So large a change may come from a sharp peak, and is then unreliable.", "The moments vanish in a run with spin–orbit coupling, so the magnetic order that is given may exist only without it."]}, "run_times": {"this_property": ["Our DFT code, r²SCAN single point with electric field gradients (4 atoms, 15,876 k-points, spin-polarised): 3.7 min on 16 vCPUs (Intel Xeon).", "Our DFT code, r²SCAN single point with electric field gradients on a coarser k-mesh as a check (4 atoms, 6,300 k-points, spin-polarised): 3.0 min on 16 vCPUs (Intel Xeon).", "Our DFT code, r²SCAN single point (4 atoms, 3,168 k-points, spin-polarised): 71 s on 16 vCPUs (Intel Xeon).", "Together these used 2.1 vCPU-hours."]}}